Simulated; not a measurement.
{"formula": "Ca3V2O8", "space_group": "C2/m", "property": "quasiparticle band gap", "method": {"name": "G₀W₀ from r²SCAN with the DFT code's correction for the incomplete basis, without phonons or spin–orbit coupling", "program": "The DFT code, with the basis correction from", "known_error": "In our tests on 28 compounds of Ti, V or Cr, G₀W₀ from r²SCAN with the basis correction and the self-energy's diagonal alone missed 9 measured band gaps by 0.3 eV on average (by 6% in the median) and by 0.9 at worst, and was too wide in 7 and too narrow in 2. It lay from 0.27 eV below to 2.61 eV above the 19 measured optical gaps, which excitons can lower, and differed from them by 32% in the median. Spin–orbit coupling was included in 24 of those tests."}, "notes": ["Excitons absorb light below this gap: by some tens of meV in a covalent semiconductor, by up to several tenths of an eV in an oxide, and by 1 to 4 eV where molecular ions or separate groups, such as NO₂⁻ or VO₄³⁻, hold them.", "Coordinates of k are in the reciprocal axes of the conventional cell."], "caution": "Some of these results are doubtful; see the notes after them.", "structure": {"cell": {"a": 9.819, "b": 5.498, "c": 6.838, "beta": 114.37}, "sites": [["Ca", "2a", 0, 0, 0], ["Ca", "4i", 0.1763, 0, 0.5851], ["V", "4i", 0.3943, 0, 0.2079], ["O", "4i", 0.2577, 0, 0.3055], ["O", "4i", 0.3177, 0, 0.9387], ["O", "8j", -0.0013, 0.2407, 0.2947]], "relaxed_in": "r²SCAN", "starting_structure": "a calculated one from the Materials Project"}, "values": {"band_gap_eV": 5.69, "gap_type": "indirect", "valence_top_at": "zone-boundary point k = (0, 0, 0.5)", "conduction_bottom_at": "zone-boundary point k = (0.5, 0.5, 0)", "least_direct_gap_eV": 5.83, "least_direct_gap_at": "zone-boundary point k = (1, 0, −0.5)", "numerical_error_eV": 0.25, "quasiparticle_weight_at_valence_top": 0.75, "quasiparticle_weight_at_conduction_bottom": 0.76, "gap_between_the_same_states_in_r²SCAN_eV": 3.89, "gap_between_the_same_states_with_bare_exchange_eV": 16.0}, "measured": ["Measured on Ca3(VO4)2 (R3c): optical gap 3.5 eV (fundamental absorption boundary, optical absorption)."], "ground_state": {"method": "r²SCAN", "program": "dft", "energy_above_hull_meV_per_atom": 0, "band_gap_eV": 3.88, "magnetic_order": "none"}, "notes_on_the_results": {"notes": ["In r²SCAN the valence-band top is at a point near k = (0.41, 0, −0.53), where G₀W₀'s band is too near its own top to tell which is higher.", "On 32 k-points, with the screening and the empty bands cut off at 100 eV, G₀W₀'s gap is an unconverged 5.99 eV between the final edge states. Extrapolating the mesh, from 16 and 32 points, changes that by −0.01 eV. The DFT code's own correction for the incomplete basis, taken from two further runs on that finer mesh, one without it and one with it and with the program's own choice of bands and screening cutoff, changes it by −0.29 eV. The numerical error is about ±0.25 eV, mostly from the basis. The basis's share of that error isn't measured for this crystal, but is taken as 40% of the correction, and at least 0.25 eV.", "The compact d levels of V converge very slowly with the basis in GW, so where they form a band edge, the gap rests on the DFT code's correction for that basis, and may be off by a few tenths of an eV. Its accuracy isn't established for V, where the error may be larger.", "As is usual, this G₀W₀ takes only the self-energy's diagonal, and linearises the quasiparticle equation. The weights Z are from the runs without the basis correction.", "The DFT code gives the quasiparticle levels and their correction for the basis, and our own scripts extrapolate them in k-points and interpolate them onto a denser mesh of k-points."]}, "run_times": {"this_property": ["G₀W₀@r²SCAN quasiparticle energies with their ground state (13 atoms, 16 k-points, 434 bands, 100 eV screening cutoff): 67 s on 4 vCPUs (AMD EPYC).", "G₀W₀@r²SCAN quasiparticle energies with their ground state (13 atoms, 32 k-points, 434 bands, 100 eV screening cutoff): 3.7 min on 16 vCPUs (AMD EPYC).", "r²SCAN single point with band energies (13 atoms, 60 k-points, bands at 6 k-points): 4 s on 4 vCPUs (AMD EPYC).", "G₀W₀@r²SCAN quasiparticle energies without the basis correction, with their ground state (13 atoms, 32 k-points, 434 bands, 100 eV screening cutoff): 36 s on 4 vCPUs (Intel Xeon).", "G₀W₀@r²SCAN quasiparticle energies with the basis correction, with their ground state (13 atoms, 32 k-points, 300 bands, 101 eV screening cutoff): 35 s on 4 vCPUs (Intel Xeon).", "Together these used 69 vCPU-minutes."]}}